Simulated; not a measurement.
{"formula": "Na3AuS2", "space_group": "R-3c", "property": "Mössbauer parameters", "of": {"nucleus": "197Au"}, "method": {"name": "r²SCAN", "program": "dft", "known_error": "Those of linear gold(I) were 11 to 38% too small, and those of square-planar gold(III) up to 1.9 mm/s off, most of all where the measured one is near zero."}, "notes": ["Spin–orbit coupling is left out, which can move the gradients at and beside Au. In our tests it moved some heavy elements' by next to nothing, and Bi's in Bi₂Se₃ by over half.", "The line was fitted to shifts from −1.47 to +2.45 mm/s, so one outside that range may be further off.", "The remaining notes are on the crystal's structure and ground state.", "The gap in r²SCAN is typically 20 to 30% too narrow, by our tests."], "structure": {"cell": {"a": 7.591, "c": 16.68}, "sites": [["Na", "18e", 0.2837, 0, 0.25], ["Au", "6b", 0, 0, 0], ["S", "12c", 0, 0, 0.1384]], "relaxed_in": "r²SCAN", "starting_structure": "a measured one from the Crystallography Open Database"}, "values": {"sites": {"Au": {"isomer_shift_mm_per_s": null, "quadrupole_splitting_mm_per_s": -6.49, "Vzz_1e21_V_per_m2": -61.2, "asymmetry": 0, "Vzz_axis": "along c (towards a neighbouring S)"}}}, "measured": ["The measured quadrupole splitting of its Au atoms is 7.7 mm/s, at 4.2 K, by Mössbauer spectroscopy (quoted by Schwerdtfeger et al., The Journal of Chemical Physics, 2005)."], "ground_state": {"method": "r²SCAN", "program": "dft", "energy_above_hull_meV_per_atom": 0, "magnetic_order": "none"}, "notes_on_the_results": {"notes": ["The parameters are for atoms at rest. Velocities are for the γ ray of 77.3 keV. The splitting has the sign of eQVzz, for the ground level's tabulated quadrupole moment Q of +547 mb (Stone, IAEA, INDC(NDS)-0833, 2021).", "At Au the isomer shift comes out as +4.02 mm/s.", "By Löwdin's projections in the DFT code, Au's d orbitals hold 9.69 electrons, and dxy + dx²−y² − (dxz + dyz)/2 − dz² is +0.27, with z along the axis of Vzz. These counts move charge from anions to cations, so they compare only between sites with like neighbours, and to about 0.03 electron. A positive imbalance makes Vzz more positive, but uneven p orbitals, which aren't counted, often outweigh it.", "The isomer shift is against a source in Pt, from the density at the nucleus by a straight line that is fitted to the measured shifts of 12 sites. It misses those by nearly a fifth of their range, so the shift isn't given as a value."]}, "run_times": {"this_property": ["r²SCAN single point with electric field gradients (12 atoms, 175 k-points): 20 s on 4 vCPUs (Intel Xeon).", "r²SCAN single point (12 atoms, 175 k-points): 14 s on 4 vCPUs (AMD EPYC).", "Together these used 2.3 vCPU-minutes."]}}